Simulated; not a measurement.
{"formula": "BeSeO3·H2O", "space_group": "P2_12_12_1", "property": "doping limits", "method": {"name": "r²SCAN supercells of the charged native defects, at one k-point, corrected for their size, and set against HSE06's band edges", "program": "VASP 6.6.1, with our DFT code for the band edges and the permittivity, and pydefect 0.10.1 for the correction", "known_error": "Where two crystals' limits differed by 0.75 eV or more, the one with the lower value had reached the higher measured carrier density in 26 of 26 p-type pairs, mostly against three oxides, and 36 of 47 n-type ones, and in wide gaps the limits can be too hopeful by 0.7 eV or more."}, "notes": ["The limits are from vacancies of Be, H, Se and O; the vacancy of a whole SeO₃ ion; interstitial Be, H, Se and O; the antisites O on Be, O on H, O on Se, Be on O, Be on H, H on O, Se on O, Se on Be, Se on H, Be on Se, H on Be and H on Se. Of the sites of O, only three were calculated. Net charges are in brackets, with any spin. With its electrons paired, each is taken at its usual charges, or, if it has none, at growing charges of both signs, up to one that is too great for it, and beyond 4 only as far as its ions' full charges lead. Unpaired electrons are tried where one of those states has a level for them. A listed state needn't be the defect's stable one anywhere in the gap, and at a high charge may include carriers that the host traps beside it. No molecular ion was calculated as an interstitial. The supercell has 128 atoms, and its images lie 11.2 Å apart. There, at one mean-value k-point, away from Γ, VASP relaxed 167 defect structures with PBEsol, and then, with r²SCAN, each defect's best at each charge that it held. A relaxation stops, often at its first step in the second functional, once it is predicted to gain under 4 meV more in the first or 8 meV in the second, and that gain is counted. One that runs out of steps may have up to 50 meV left. The size correction (after Kumagai and Oba) uses a static permittivity of 4.4 to 6.1 by axis.", "A limit is the Fermi level at which the first of these native defects costs nothing, and says nothing of whether a dopant dissolves or is shallow.", "The remaining notes are on the crystal's structure and ground state.", "The gap in r²SCAN is typically 20 to 30% too narrow, by our tests."], "caution": "Some of these results are doubtful; see the notes after them.", "values": {"host_band_gap_eV": 6.58, "p_type_limit_above_valence_band_eV": 1.23, "n_type_limit_below_conduction_band_eV": 2.56, "growth_for_these_limits": "the best for each doping", "are_only_lower_bounds": true}, "structure": {"cell": {"a": 5.593, "b": 7.524, "c": 7.819}, "sites": [["Be", "4a", 0.114, 0.2383, 0.2323], ["H", "4a", 0.1325, 0.5918, 0.5588], ["H", "4a", 0.2269, 0.5381, 0.1845], ["Se", "4a", 0.2077, 0.0842, 0.5764], ["O", "4a", 0.091, 0.0874, 0.0836], ["O", "4a", 0.1614, 0.767, 0.2117], ["O", "4a", 0.21, 0.8302, 0.8841], ["O", "4a", 0.2336, 0.4152, 0.142]], "relaxed_in": "r²SCAN", "starting_structure": "a calculated one from the Materials Project"}, "ground_state": {"method": "r²SCAN", "program": "our DFT code", "energy_above_hull_meV_per_atom": 0, "magnetic_order": "none"}, "notes_on_the_results": {"notes": ["Aligned by the mean electrostatic potential, HSE06's valence-band top lies 0.70 eV below r²SCAN's, and its conduction-band bottom 0.45 eV above r²SCAN's, whose gap is 5.43 eV with the supercell's settings. The chemical potentials are bounded by the crystal's competing phases, calculated in our DFT code with r²SCAN at 0 K, and by H₂ and O₂ at 1000 K and 1 bar, with free energies from CODATA and the NIST-JANAF tables. Any lower form of its own formula is ignored.", "p-type limit: 1.23 eV, counted from the valence-band top into the gap. With the Fermi level there, interstitial H (+) costs nothing. This is in the growth that favours p-type doping most, with chemical potentials, counted from the elements at 0 K, of −4.86 eV for Be, −1.16 eV for H, −0.01 eV for Se and −1.10 eV for O, in equilibrium with O₂ gas at 1000 K and 1 bar, solid BeO from the Materials Project and solid BeSeO₃ (structure by analogy). The limit depends on how stable solid BeSeO₃ really is, for which only a predicted structure was used.", "In that growth, with the Fermi level at the valence-band top, the formation energies, in the order in which the donors would pin it, are −1.23 eV for interstitial H (+), −1.12 eV for Be on H (+), −2.13 eV for the O vacancy (2+), −2.41 eV for Se on H (3+), −1.36 eV for interstitial Be (2+), −2.13 eV for interstitial Se (4+), −1.05 eV for Se on Be (2+), −1.88 eV for Se on Be (4+), −1.31 eV for Se on Be (3+, spin 1/2), −0.72 eV for the SeO₃ vacancy (2+), −1.39 eV for Se on O (4+), −0.59 eV for Se on H (2+, spin 1/2), −0.77 eV for interstitial Se (3+, spin 1/2), −0.75 eV for Se on O (3+, spin 1/2), −0.53 eV for Be on O (3+, spin 1/2), −0.84 eV for Se on O (5+, spin 1/2), −0.25 eV for Se on O (2+), −0.49 eV for Be on O (4+), 0.50 eV for Be on O (2+), 0.50 eV for H on O (+), 0.81 eV for Se on Be (+, spin 1/2), 2.71 eV for O on H (3+), 0.94 eV for the O vacancy (+, spin 1/2), 2.03 eV for O on H (2+, spin 1/2), 1.14 eV for interstitial Be (+, spin 1/2), 1.43 eV for Se on O (+, spin 1/2), 4.75 eV for O on Be (2+), 2.41 eV for Be on O (+, spin 1/2), 2.44 eV for O on H (+) and 5.17 eV for O on Be (+, spin 1/2). Where a defect costs more at a greater charge, by these energies it never takes that charge with the Fermi level in the gap. For O on Be (4+), a lower form of Be on O (4+) and Se on O (6+) there is only a rough estimate from PBEsol, by which each would pin the Fermi level later. Interstitial H (+) has 1 O at 0.97 Å, and one H atom has moved 1.0 Å away from it.", "n-type limit: 2.56 eV, counted from the conduction-band bottom into the gap. With the Fermi level there, the H vacancy (−) costs nothing. This is in the growth that favours n-type doping most, with chemical potentials, counted from the elements at 0 K, of −4.76 eV for Be, −0.95 eV for H, 0.00 eV for Se and −1.23 eV for O, in equilibrium with elemental Se, solid H₂O from the Materials Project and solid Be(OH)₂ from the Materials Project.", "In that growth, with the Fermi level at the conduction-band bottom, the formation energies, in the order in which the acceptors would pin it, are −2.56 eV for the H vacancy (−), −2.46 eV for H on Be (−), −4.52 eV for the Be vacancy (2−), −4.20 eV for Be on Se (2−), −6.23 eV for H on Se (3−), −7.58 eV for the Se vacancy (4−), −3.44 eV for interstitial O (2−), −4.56 eV for the Se vacancy (3−, spin 1/2), −2.68 eV for H on Se (2−, spin 1/2), −4.28 eV for O on Se (4−), −2.57 eV for O on Be (3−, spin 1/2), −1.67 eV for O on Be (2−), −2.21 eV for O on Se (3−, spin 1/2), −2.42 eV for Se on O (4−), −1.31 eV for O on H (3−), −0.77 eV for Se on O (2−), −0.32 eV for interstitial H (−), −0.30 eV for the Be vacancy (−, spin 1/2), −0.26 eV for interstitial O (−, spin 1/2), −0.20 eV for Be on Se (−, spin 1/2), 0.37 eV for O on Se (2−), 2.61 eV for Be on O (4−), 2.75 eV for Be on O (3−, spin 1/2), 0.92 eV for O on H (−), 1.36 eV for O on Be (−, spin 1/2), 1.42 eV for Se on O (−, spin 1/2), 5.28 eV for Be on O (2−), 3.20 eV for O on Se (−, spin 1/2) and 6.70 eV for Be on O (−, spin 1/2). For O on Be (4−), a lower form of O on H (3−), O on Se (6−), a lower form of Be on O (2−), a lower form of Be on O (4−) and a lower form of Se on O (4−) there is only a rough estimate from PBEsol, by which each would pin the Fermi level later. Around the H vacancy (−), its nearest O (at first 0.98 Å away) moves about 0.15 Å outwards.", "HSE06 often falls short in a gap this wide. DD-RSH-CAM, a hybrid whose exact exchange follows the crystal's screening in r²SCAN, puts the band edges 8.9 eV apart, by our DFT code and without spin–orbit coupling. In oxides that is often 0.5 eV or more too wide. With its edges in place of HSE06's, the same defects would give a p-type limit of 2.73 eV and an n-type limit of 3.37 eV. That can't be trusted across so large a difference, but the limits from HSE06 are probably too hopeful.", "The SeO₃ vacancy (+), interstitial Se (6+), interstitial Se (5+), O on Se (2+), O on Se (+), Se on H (5+) and Se on H (4+) are left out, since each doesn't hold that charge here, and takes electrons from the valence band or from distant atoms. O on H (2−), Se on O (3−) and Se on O (5−) are left out, since each doesn't hold that charge here, and gives electrons to the conduction band or to distant atoms. Interstitial H (2−) and Be on O (5−) are left out, since each gave no energy, so a limit may in truth lie deeper in the gap. Whether a defect holds a charge was tested only in PBEsol or r²SCAN, so a state that is left out might be held with the Fermi level between r²SCAN's band edge and HSE06's. One of the runs for each of O on Be (4+), Be on O (4+), Se on O (6+), Be on O (4−) and Se on O (4−) gave no usable energy, so a cheaper form may have been missed."]}, "run_times": {"this_property": ["Our DFT code, r²SCAN single point (32 atoms, 36 k-points): 30 s on 4 vCPUs (Intel Xeon).", "Our DFT code, HSE06 single point with band energies (32 atoms, 16 k-points, bands at 1 k-point): 62 s on 16 vCPUs (AMD EPYC).", "Our DFT code, r²SCAN single point with band energies (32 atoms, 54 k-points, bands at 4 k-points): 25 s on 4 vCPUs (AMD EPYC).", "Our DFT code, r²SCAN DFPT Γ-point phonons, permittivity and Born charges with their ground state (32 atoms, 36 k-points, further k-points of its own for the field's response): 80 s on 16 vCPUs (AMD EPYC).", "pydefect, finite-size charge corrections, 218 runs: 2 to 4 s each on 4 vCPUs, summing to 9.6 min.", "Our DFT code, r²SCAN DFPT permittivity and Born charges with their ground state (32 atoms, 36 k-points, further k-points of its own for the field's response): 14 s on 16 vCPUs (AMD EPYC).", "Our DFT code, RPA@r²SCAN dielectric matrix at one q-point with its ground state (32 atoms, 2 k-points, 1,372 empty bands, 150 eV screening cutoff): 76 s on 16 vCPUs (Intel Xeon).", "Our DFT code, DD-RSH-CAM single point (32 atoms, 16 k-points): 51 s on 16 vCPUs (AMD EPYC).", "Our DFT code, DD-RSH-CAM's screened stand-in single point with band energies (32 atoms, 16 k-points, bands at 1 k-point): 99 s on 16 vCPUs (Intel Xeon).", "Its runs, timed or not, include those on the perfect crystal, and any on an element, but not those behind its hull of competing phases."]}}